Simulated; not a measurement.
{"formula": "Ba2Sr2Bi2O", "space_group": "I4/mmm", "property": "infrared spectrum", "method": {"name": "r²SCAN+rVV10, from the harmonic vibrations at Γ and the Born charges, with the response to a field in r²SCAN", "program": "dft", "known_error": "In our tests of r²SCAN on 200 measured infrared and Raman lines of 41 crystals, half of the frequencies were within 1.6% and nine in ten within 7%, soft ones worst, but no intensity was compared with a measurement."}, "notes": ["By symmetry, the optical modes are 2A1g + 2Eg, seen in Raman spectra alone; 3A2u + 4Eu, seen in infrared spectra alone; and B2u, seen in neither.", "Only a few kinds of bond are examined in naming a mode's motion, so it may also stretch others.", "The lines are at their harmonic, transverse frequencies. Stability away from Γ wasn't calculated. Intensities are areas, averaged over directions and for a mole of the formula as it's written. A relative one has the largest as 100, and is null where symmetry forbids the line. Brackets give the direction of the field that is absorbed. Only the main shares of the kinetic energy are given.", "The remaining notes are on the crystal's structure and ground state.", "The ground state's two gaps alone don't show whether spin–orbit coupling has inverted the bands.", "Without spin–orbit coupling, the gap in r²SCAN+rVV10 of a compound of Pb, Bi or Po can be far wider than the real one, as it is in PbTe and Bi₂Te₃.", "With spin–orbit coupling a gap in r²SCAN+rVV10 is usually too narrow, unless the bands are inverted, so it needn't be nearer the real one than the gap without."], "caution": "Some of these results are doubtful; see the notes after them.", "structure": {"cell": {"a": 5.103, "c": 18.11}, "sites": [["Ba", "4e", 0, 0, 0.1662], ["Sr", "4c", 0, 0.5, 0], ["Bi", "4e", 0, 0, 0.3664], ["O", "2a", 0, 0, 0]], "relaxed_in": "r²SCAN+rVV10", "starting_structure": "a calculated one, made by putting other elements into a structure from the Materials Project or the Crystallography Open Database and relaxing it with the learned potential PET-OMat"}, "values": {"infrared_active_lines": 7, "strongest_line_cm-1": 247, "its_intensity_km_per_mol": 1487, "total_intensity_km_per_mol": 2825, "highest_polar_longitudinal_frequency_cm-1": 284, "lines": [{"frequency_cm-1": 48, "symmetry": "A2u (∥ c)", "relative_intensity": 23, "raman_active": false, "kinetic_energy": "Ba 60%, O 20%"}, {"frequency_cm-1": 50, "symmetry": "Eg", "relative_intensity": null, "raman_active": true, "kinetic_energy": "Bi 68%, Ba 32%"}, {"frequency_cm-1": 76, "symmetry": "Eu (⊥ c)", "relative_intensity": 11, "raman_active": false, "kinetic_energy": "Ba 67%, Bi 18%, Sr 15%"}, {"frequency_cm-1": 81, "symmetry": "A1g", "relative_intensity": null, "raman_active": true, "kinetic_energy": "Bi 96%"}, {"frequency_cm-1": 85, "symmetry": "A1g", "relative_intensity": null, "raman_active": true, "kinetic_energy": "Ba 96%"}, {"frequency_cm-1": 86, "symmetry": "Eu (⊥ c)", "relative_intensity": 21, "raman_active": false, "kinetic_energy": "Sr 64%, Bi 34%"}, {"frequency_cm-1": 87, "symmetry": "Eg", "relative_intensity": null, "raman_active": true, "kinetic_energy": "Ba 68%, Bi 32%"}, {"frequency_cm-1": 94, "symmetry": "B2u", "relative_intensity": null, "raman_active": false, "kinetic_energy": "Sr 100%"}, {"frequency_cm-1": 101, "symmetry": "A2u (∥ c)", "relative_intensity": 2, "raman_active": false, "kinetic_energy": "Sr 46%, Bi 38%"}, {"frequency_cm-1": 150, "symmetry": "Eu (⊥ c)", "relative_intensity": 2, "raman_active": false, "kinetic_energy": "Sr 98%"}, {"frequency_cm-1": 216, "symmetry": "A2u (∥ c)", "relative_intensity": 31, "raman_active": false, "kinetic_energy": "O 64%, Sr 28%"}, {"frequency_cm-1": 247, "symmetry": "Eu (⊥ c)", "relative_intensity": 100, "raman_active": false, "kinetic_energy": "O 97%", "motion": "stretches Sr–O"}]}, "ground_state": {"method": "r²SCAN+rVV10", "program": "dft", "energy_above_hull_meV_per_atom": 0, "magnetic_order": "none"}, "notes_on_the_results": {"notes": ["The Born charges, as means over directions and each element's atoms, are 2.55 for Ba, 2.29 for Sr, −3.23 for Bi and −3.22 for O.", "Spin–orbit coupling more than halves the gap in r²SCAN+rVV10, so these values, which leave it out, may be far off."]}, "run_times": {"this_property": ["r²SCAN+rVV10 finite-difference Γ-point phonons with their ground state, 2 runs (7 atoms): 43 s (200 k-points) and 2.5 min (800 k-points) on 16 vCPUs (AMD EPYC).", "r²SCAN DFPT permittivity and Born charges with their ground state (7 atoms, 200 k-points, further k-points of its own for the field's response): 29 s on 16 vCPUs (AMD EPYC).", "Together these used 59 vCPU-minutes."]}}